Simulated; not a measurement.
{"formula": "Pb2ZrTiO6", "space_group": "P4mm", "property": "piezoelectric response", "method": {"name": "r²SCAN, from the Berry phases and stresses of strained cells, the Born charges and the vibrations at Γ, at 0 K", "program": "dft", "known_error": "In our tests of r²SCAN on three crystals like wurtzite, d₃₃ was 2 to 20% from the measured one, and a soft crystal's coefficients, or those whose electrons' and atoms' parts largely cancel, can be much further off."}, "notes": ["The coefficients are the independent ones of one domain, in Voigt's notation, with x along a and y in the plane of a and b. e is for a held strain, and d for a free crystal.", "The values leave out spin–orbit coupling.", "The remaining notes are on the crystal's structure and ground state.", "The gap in r²SCAN is typically 20 to 30% too narrow, by our tests.", "With spin–orbit coupling a gap in r²SCAN is usually too narrow, so it needn't be nearer the real one than the gap without."], "caution": "Some of these results are doubtful; see the notes after them.", "values": {"largest_longitudinal_e_C_per_m2": 6.22, "largest_longitudinal_d_pC_per_N": null, "largest_shear_d_pC_per_N": null, "size_of_hydrostatic_d_pC_per_N": 30.0, "largest_longitudinal_g_mV_m_per_N": 154, "largest_thickness_coupling_k2_percent": 37.2, "largest_shear_thickness_coupling_k2_percent": 48.8, "largest_clamped_film_e31f_C_per_m2": null, "largest_harvesting_figure_GPa": null, "e_C_per_m2": {"e15": 6.64, "e31": 0.94, "e33": 3.21}, "d_pC_per_N": null, "elastic_constants_GPa": {"C11": 253, "C12": 75.6, "C13": 82.3, "C33": 97.5, "C44": 32.4, "C66": 74.1}}, "structure": {"cell": {"a": 5.646, "c": 4.324}, "sites": [["Pb", "2c", 0.5, 0, 0], ["Zr", "1a", 0, 0, 0.4384], ["Ti", "1b", 0.5, 0.5, 0.4486], ["O", "1a", 0, 0, 0.8948], ["O", "1b", 0.5, 0.5, 0.8516], ["O", "4d", 0.2584, 0.2584, 0.3537]], "relaxed_in": "r²SCAN", "starting_structure": "a calculated one from the Materials Project"}, "ground_state": {"method": "r²SCAN", "program": "dft", "energy_above_hull_meV_per_atom": 21, "magnetic_order": "none"}, "notes_on_the_results": {"notes": ["Strain coefficients, for a free crystal, as calculated but too unsure to count: d₁₅ = 205, d₃₁ = −9.3 and d₃₃ = 48.6 pC/N.", "The longitudinal e is largest in size along any direction 49° from c, at +6.22 C/m². Of that, −0.07 comes from the electrons with the atoms held, and +6.29 from the atoms' shifts, to which the vibration at 51 cm⁻¹ (47% O, 34% Pb and 13% Zr, by kinetic energy) gives +4.99.", "A plate's most nearly longitudinal thickness vibration has a coupling k² of up to 37.2%, with the plate's normal along c. Along it, the static permittivity with the cell held is 20.1, and the stiffness against stretching is 97 GPa. A shear thickness vibration's k² is up to 48.8%, with the normal along any direction normal to c. Its motion is along (x, y, z) = (0.00, 0.00, 1.00) if the normal lies along x, with an e of 6.64 C/m² in size and a stiffness at zero field of 32.4 GPa. The static permittivity along that normal is 161.", "A clamped film's transverse coefficient e₃₁,f is too unsure to count as a result, since a small error in the forces would change it by more than a quarter.", "The strain coefficients d are too unsure to count one by one, since together they would change by more than a quarter with C₁₁, C₂₂, … C₆₆ each 1 GPa stiffer and the vibrations stiffer by their likely error. Most of that change comes from the vibrations, the lowest of which is at 43 cm⁻¹. So stiffened, the largest longitudinal d would be 62.0 pC/N and the largest shear coefficient would be 138 pC/N. A plate's largest voltage coefficient g is less sensitive, and is 154 mV m/N in size, with the field along c. The hydrostatic coefficient, which is the polarisation that an equal pressure on all sides gives, is less sensitive, and is 30.0 pC/N in size. For a field along the polar axis, in whichever sense gives the larger result, the least of the three principal strain coefficients is −9.3 pC/N.", "Those oversensitive figures came out as follows: e₃₁,f 5.96 C/m², e₃₁,f²/ε 38.7 GPa, the largest longitudinal d 86.9 pC/N and the largest shear coefficient 205.2 pC/N."]}, "run_times": {"this_property": ["r²SCAN DFPT Γ-point phonons, permittivity and Born charges with their ground state (10 atoms, 72 k-points, further k-points of its own for the field's response): 61 s on 4 vCPUs (Intel Xeon 6975P-C).", "r²SCAN DFPT Γ-point phonons with their ground state (10 atoms, 250 k-points): 62 s on 4 vCPUs (Intel Xeon 6975P-C).", "r²SCAN single point with Berry-phase polarisation, 5 runs (10 atoms, 150 k-points): 25 to 95 s each on 4 vCPUs, summing to 4.8 min.", "Together these used 27 vCPU-minutes."]}}